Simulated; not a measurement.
{"formula": "Ba3P2S8", "space_group": "P2_1/c", "property": "relaxed structure and formation energy", "method": {"name": "r²SCAN+rVV10", "program": "dft", "known_error": "On compounds with a large volume per atom in our tests, it missed measured formation enthalpies by 0.06 eV per atom and volumes by 1.7% on average. Its competing phases and elements may have used any of our builds. Put on one zero, their energies agreed within 0.13 meV per atom in nine of ten, but about one magnetic run in fifty ended in another state."}, "notes": ["A learned potential took the relaxation's first steps, and DFT finished it. No distortion of lower symmetry was looked for, except any that an order of spins or orbitals brings, so the crystal may be unstable against one.", "The hull is built from a list of measured and predicted phases of these elements, in the same method. Most of those were relaxed by a learned potential and then loosely by DFT, which in a few left the potential's cell as it was.", "A label such as Ba1 counts that element's sites, in the structure's order.", "The formation energy is relative to bcc Ba, black P (measured enthalpies usually start from red P or else from white P, which lies higher) and orthorhombic S₈.", "The gap in r²SCAN+rVV10 is typically 20 to 30% too narrow, by our tests."], "caution": "Some of these results are doubtful; see the notes after them.", "structure": {"cell": {"a": 17.304, "b": 6.592, "c": 11.683, "beta": 90.25}, "sites": [["Ba", "4e", 0.0731, 0.009, 0.341], ["Ba", "4e", 0.2517, 0.0487, 0.0226], ["Ba", "4e", 0.427, 0.5121, 0.1698], ["P", "4e", 0.1398, 0.5357, 0.1613], ["P", "4e", 0.3607, 0.0181, 0.3291], ["S", "4e", 0.0791, 0.7261, 0.5939], ["S", "4e", 0.0918, 0.2263, 0.5969], ["S", "4e", 0.1188, 0.5341, 0.333], ["S", "4e", 0.2502, 0.5628, 0.1058], ["S", "4e", 0.2499, 0.1077, 0.3021], ["S", "4e", 0.3822, 0.7467, 0.4059], ["S", "4e", 0.4147, 0.0099, 0.1729], ["S", "4e", 0.415, 0.2365, 0.4246]], "relaxed_in": "r²SCAN+rVV10", "before_relaxation": {"source": "a calculated one from the Materials Project", "space_group": "P2_1/c", "cell": {"a": 17.5, "b": 6.666, "c": 11.809, "beta": 90.18}, "sites": [["Ba", "4e", 0.0739, 0.0082, 0.3415], ["Ba", "4e", 0.2519, 0.0492, 0.0228], ["Ba", "4e", 0.4264, 0.5148, 0.1697], ["P", "4e", 0.1398, 0.5359, 0.1619], ["P", "4e", 0.3605, 0.0184, 0.3296], ["S", "4e", 0.0792, 0.7306, 0.5952], ["S", "4e", 0.093, 0.2236, 0.5984], ["S", "4e", 0.12, 0.535, 0.3318], ["S", "4e", 0.2487, 0.5638, 0.1068], ["S", "4e", 0.2513, 0.1068, 0.3026], ["S", "4e", 0.3809, 0.7494, 0.4047], ["S", "4e", 0.4144, 0.012, 0.1755], ["S", "4e", 0.414, 0.2331, 0.4246]]}}, "values": {"formation_energy_eV_per_atom": -1.516, "energy_above_hull_meV_per_atom": 0, "cohesive_energy_eV_per_atom": 4.47, "band_gap_eV": 2.52, "gap_is_direct": true, "least_direct_gap_eV": 2.52, "density_g_per_cm3": 3.64, "volume_Å3_per_atom": 25.63, "magnetic_order": "none", "dimensions_of_bonding": 3, "is_polar": false, "nearest_neighbours_Å": {"P–S": 2.03, "Ba–S": 3.16}, "neighbours": {"Ba1, Ba2 and Ba3": "10 S at 3.16 to 3.89 Å [more S from 4.35 Å]", "P1 and P2": "4 S at 2.03 to 2.06 Å", "S1, S2, S7 and S8": "1 P at 2.04 to 2.06 Å and 4 Ba at 3.25 to 3.59 Å", "S3 and S6": "1 P at 2.04 Å and 4 Ba at 3.23 to 3.89 Å", "S4 and S5": "1 P at 2.03 Å and 3 Ba at 3.16 to 3.53 Å"}, "shortest_distances_of_other_pairs_Å": {"Ba–P": 3.67}, "lowest_mixture_of_other_formulas": [{"formula": "Ba2P2S6", "space_group": "P2_1/c", "share_of_atoms": 0.769, "formation_energy_eV_per_atom": -1.402, "structure_is_from": "the Materials Project"}, {"formula": "BaS3", "space_group": "P-42_1m", "share_of_atoms": 0.154, "formation_energy_eV_per_atom": -1.321, "structure_is_from": "the Materials Project"}, {"formula": "BaS", "space_group": "Fm-3m", "share_of_atoms": 0.077, "formation_energy_eV_per_atom": -2.448, "structure_is_from": "the Materials Project"}], "energy_above_that_mixture_meV_per_atom": -46}, "notes_on_the_results": {"notes": ["Through their 10 S, Ba1 and Ba3 each share faces with 5 Ba and 1 P, edges with 1 Ba and 3 P, and corners with 9 Ba and 1 P. Through its 10 S, Ba2 shares faces with 4 Ba, edges with 2 Ba and 4 P, and corners with 10 Ba and 2 P. Through its 4 S, each P shares a face with 1 Ba, edges with 5 Ba, and corners with 2 Ba.", "Another structure of this formula, one from the Materials Project in space group P-3m1, lies 5 meV per atom above the crystal, which counts as a tie, and has nearly the same volume.", "The relaxed crystal is itself among the listed phases, one from the Materials Project, and the Materials Project or the COD lists a sample in its space group.", "No moments survive from a start with parallel spins.", "The band gap is direct, at Γ."]}, "run_times": {"relaxation_and_ground_state": ["The learned potential PET-MAD, first guess at the structure, which DFT may not use (52 atoms): 11 s on 4 vCPUs (Intel Xeon).", "r²SCAN+rVV10 single point, 2 runs (52 atoms): 24 s (8 k-points, spin-polarised) and 38 s (36 k-points) on 16 vCPUs (AMD EPYC).", "r²SCAN+rVV10 relaxation (52 atoms, 8 k-points, 6 steps): 35 s on 16 vCPUs (AMD EPYC).", "r²SCAN+rVV10 single point with band energies, 2 runs (52 atoms, 8 k-points): 21 s (bands at 5 k-points) and 41 s (bands at 28 k-points) on 16 vCPUs (AMD EPYC).", "Together these used 43 vCPU-minutes."]}}